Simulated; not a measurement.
{"series": "Al(N(CH3)2)(Me-amd)* (Me-amd is N,N'-dimethylacetamidinate, C4H9N2), on the clean faces of conductors", "what_changes": "the face", "about": "These values are gathered from the members' own records, and the series may have further members that aren't given here. A pair of members is compared in the methods that have both. The methods disagree on it if two put it in opposite orders, each by more than any stated margin, and it's otherwise too close to tell if one is within that margin. Signs are counted likewise. A percentage is null where the mean size is within the margin. Agreement between methods doesn't show that they're right.", "quantities": [{"quantity": "the energy of Al(solid) + 6 CH4(g) + 3 NH3(g) → Al(N(CH3)2)(Me-amd)* + 9 H2(g), in eV", "methods_and_checks": ["Plane-wave PAW DFT. rev-vdW-DF2 made the structures and vibrations, from starts that learned potentials proposed, and r²SCAN+rVV10, optB88-vdW and RPBE are single points on those structures. optB88-vdW is close kin to rev-vdW-DF2, so their agreement shows little, and RPBE has no dispersion, so it binds large fragments too weakly. A star marks what is adsorbed. Each fragment is alone in its cell on a clean face, where a film that grows is crowded and rough. Energies are electronic, with no zero-point energy unless they say so. Against 9 binding energies of H, O and small molecules on Ru, Rh and Ir, derived from measurements, the mean absolute error was 0.33 eV (29% of the mean size) in rev-vdW-DF2, 0.49 (43%) in r²SCAN+rVV10, 0.33 (29%) in optB88-vdW and 0.29 (25%) in RPBE. In rev-vdW-DF2, all of them were too strong. RPBE's error is mostly that of NH₃ and two alkanes, which it binds too weakly or not at all. In rev-vdW-DF2, 7 differences between them of over 0.2 eV (0.61 on average) were 25% off, and 100% had the right sign. So rev-vdW-DF2 missed our pass mark (0.2 eV and 25%, with differences under 50% off and 85% right in sign). Trends between faces are barely tested. No measured case had a halogen, a precursor or a large ligand, or was on Mo or a compound. In all 26 whole reactions that were checked against tabulated enthalpies (of metal halides, carbonyls and RuO₄), all four methods put the way from the gaseous precursor to the film too far uphill, by a mean 1.6 to 1.9 eV a molecule (47% to 57% of the mean size). Their spread doesn't show this error, and how it's shared among the steps is unknown."], "members": [{"member": "Al₃Sc(111)", "rev-vdW-DF2": 3.37, "r²SCAN+rVV10": 4.11, "optB88-vdW": 3.0, "RPBE": 6.08}, {"member": "CoAl(110)", "rev-vdW-DF2": 2.64, "r²SCAN+rVV10": 3.3, "optB88-vdW": 2.25, "RPBE": 5.45}, {"member": "IrAl(110)", "rev-vdW-DF2": 2.24, "r²SCAN+rVV10": 2.81, "optB88-vdW": 1.83, "RPBE": 5.1}, {"member": "NiAl(100)", "rev-vdW-DF2": 2.09, "r²SCAN+rVV10": 2.63, "optB88-vdW": 1.74, "RPBE": 5.6}, {"member": "NiAl(110)", "rev-vdW-DF2": 2.88, "r²SCAN+rVV10": 3.49, "optB88-vdW": 2.51, "RPBE": 5.68}, {"member": "Ni₂Al₃(10-11)", "rev-vdW-DF2": 2.83, "r²SCAN+rVV10": 3.54, "optB88-vdW": 2.38, "RPBE": 5.8}, {"member": "RhAl(110)", "rev-vdW-DF2": 2.54, "r²SCAN+rVV10": 3.16, "optB88-vdW": 2.14, "RPBE": 5.38}, {"member": "RuAl(100)", "rev-vdW-DF2": 3.45, "r²SCAN+rVV10": 4.26, "optB88-vdW": 3.06, "RPBE": 6.64}, {"member": "RuAl(110)", "rev-vdW-DF2": 2.48, "r²SCAN+rVV10": 3.05, "optB88-vdW": 2.15, "RPBE": 5.47}, {"member": "η₂-CuAl(001)", "rev-vdW-DF2": 3.0, "r²SCAN+rVV10": 3.72, "optB88-vdW": 2.51, "RPBE": 6.05}, {"member": "θ-CuAl₂(001)", "rev-vdW-DF2": 3.45, "r²SCAN+rVV10": 4.06, "optB88-vdW": 3.07, "RPBE": 6.71}, {"member": "θ-CuAl₂(101)", "rev-vdW-DF2": 3.31, "r²SCAN+rVV10": 3.78, "optB88-vdW": 2.95, "RPBE": 5.92}], "agreement": {"margin": 0.05, "all methods but RPBE": {"on_each_member's_sign": {"agree": 12, "disagree": 0}, "on_each_pair's_order": {"agree": 60, "disagree": 0, "too_close_to_tell": 6}}, "all methods": {"on_each_member's_sign": {"agree": 12, "disagree": 0}, "on_each_pair's_order": {"agree": 53, "disagree": 8, "too_close_to_tell": 5}}, "r²SCAN+rVV10 against rev-vdW-DF2": {"on_each_member's_sign": {"agree": 12, "disagree": 0}, "on_each_pair's_order": {"agree": 63, "disagree": 0, "too_close_to_tell": 3}, "mean_difference": 0.636, "mean_absolute_difference_as_percent_of_the_mean_size": 22.3, "mean_absolute_difference_in_changes_between_members_as_percent_of_their_mean_size": 20.1}, "optB88-vdW against rev-vdW-DF2": {"on_each_member's_sign": {"agree": 12, "disagree": 0}, "on_each_pair's_order": {"agree": 61, "disagree": 0, "too_close_to_tell": 5}, "mean_difference": -0.391, "mean_absolute_difference_as_percent_of_the_mean_size": 13.7, "mean_absolute_difference_in_changes_between_members_as_percent_of_their_mean_size": 8.7}, "RPBE against rev-vdW-DF2": {"on_each_member's_sign": {"agree": 12, "disagree": 0}, "on_each_pair's_order": {"agree": 56, "disagree": 6, "too_close_to_tell": 4}, "mean_difference": 2.97, "mean_absolute_difference_as_percent_of_the_mean_size": 103.9, "mean_absolute_difference_in_changes_between_members_as_percent_of_their_mean_size": 52.2}}}]}